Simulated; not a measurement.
{"material": "AlN with Mg on 12.5% of the cation sites and Hf on 12.5% of the cation sites, stress-free", "series": ["AlN with 6 Mg on cation sites and 6 X on cation sites, in a cell of 48 formula units, stress-free: the element X changes", "AlN with n Mg on cation sites and n Hf on cation sites, in a cell of 48 formula units, stress-free: the number n changes", "AlN with 6 X on cation sites and 6 Hf on cation sites, in a cell of 48 formula units, stress-free: the element X changes", "AlN with 6 Mg on cation sites and 6 Hf on cation sites, in a cell of 48 formula units, stress-free: the dopants' arrangement changes"], "method": "Plane-wave PAW DFT in our DFT code, with static nuclei, in a neutral periodic cell of 48 formula units, Al36Mg6Hf6N48. Structures were searched with the learned potential PET-MAD, which also proposed the steps, and relaxed on r²SCAN+rVV10's forces at the k-point (¼, ¼, ¼). Values in r²SCAN, PBEsol and LDA are each relaxed again in that functional, on its own lattice, and HSE06's are single points on the r²SCAN+rVV10 structures. Energies, gaps and charges are taken on four k-points that include Γ, after a search for lower electronic states, which also tries spin in the main method, and in the others if the gap is narrow. A gap is between the last filled and the first empty level there, a defect's included. The smooth cutoff is centred at 570 eV, or 510 eV in HSE06. The cell's size and c/a are free, and it keeps its hexagonal shape. The cations are in one fixed quasi-random arrangement. Coordinations are Hoppe's effective ones, with their weighted bond lengths. The dopants' and vacancies' sites aren't searched again in the reversed state, so it can differ in energy. Uniform reversal is a climbing elastic band on which the columns of atoms along c are held in step. The atoms are otherwise free. A barrier is its top over the starting state. That top wasn't tested for a second unstable direction, so a lower way may lie beside it. The polarisation is half the charge that a reversal moves along c, by Berry phases. Those phases, and the images' and the reversed state's energies, are at (¼, ¼, ¼). The steepest slope is the field along c at which the band's own path would run downhill throughout. Nothing is relaxed in a field, so it only estimates the intrinsic coercive field. Real films switch by nuclei and moving walls, at lower fields. The free path holds no atoms, and its barrier depends on the cell's size. It was searched with PET-MAD, on which its way between the saddles rests. The other methods have only the saddle that is highest in the main one.", "known_errors": ["The checks against measurements give mean differences, for r²SCAN+rVV10 unless another method is named. Our marks were set beforehand. A value's is in brackets, and changes between compositions or stresses have to be within 50% of their size, with 80% going the right way.", "The polarisation, against the remanent one of AlScN, AlBN, AlYN, AlGdN, GaScN and ZnMgO films: 7% off on 15 values (mark 10%); the changes are 37% off; 6 of 6 go the right way. This met our marks.", "The steepest slope of a uniform reversal's energy against its polarisation, in stress-free cells, against alloy films' coercive fields: 4.0 times as large on 9 values (mark 50%). This missed our marks. In clamped AlScN it's 6 times. Films switch by nuclei and moving walls.", "That slope's relative changes, against those of coercive fields: the changes are 39% off; 12 of 14 go the right way. This met our marks.", "Barriers have no measured values. Other dopants weren't checked, nor the effects of vacancies.", "VASP's r²SCAN+rVV10 differs by 1% on 6 barriers (of 228 meV per formula unit on average).", "In undoped crystals, on 24 barriers (of 409 meV per formula unit on average), the differences from the RPA are 3% for r²SCAN+rVV10, 4% for r²SCAN, 8% for PBEsol, 4% for LDA and 2% for HSE06.", "The free path is searched twice, the second time harder, and the lower sound one is kept. ", "Our DFT code warns that the Berry phases' mesh is coarse, but 2×2×4 k-points changed 7 polarisations by 0.2% at most.", "Another quasi-random arrangement of the dopants changed 12 uniform barriers by 4% on average, and 19 meV per formula unit at most."], "starting_state": {"r²SCAN+rVV10": {"a_A": 3.209, "c_A": 4.998, "c_over_a": 1.558, "mean_u": 0.3898, "least_and_most_buckling_of_a_column_A": [0.32, 0.65], "volume_per_cation_site_A3": 22.28, "by_element": {"Al": {"coordination": 3.9, "bond_A": 1.898, "bader_charge_e": 2.5}, "Hf": {"coordination": 4.0, "bond_A": 2.04, "bader_charge_e": 2.33}, "Mg": {"coordination": 3.9, "bond_A": 2.056, "bader_charge_e": 1.7}, "N": {"coordination": 3.8, "bond_A": 1.925, "bader_charge_e": -2.37}}}, "gap_eV": {"r²SCAN+rVV10": 2.49, "HSE06": 3.29}}, "uniform_reversal": {"by the layered hexagonal structure": {"motion": "Each buckled layer flattens, and buckles the other way.", "barrier_meV_per_formula_unit": {"r²SCAN+rVV10": 116.4, "r²SCAN": 125.4, "PBEsol": 89.8, "LDA": 85.8, "HSE06": 115.1}, "polarisation_uC_per_cm2": {"r²SCAN+rVV10": 118.7, "r²SCAN": 119.0, "PBEsol": 117.4, "LDA": 118.7}, "steepest_slope_as_a_field_there_and_back_MV_per_cm": {"r²SCAN+rVV10": [16.7, 16.9], "r²SCAN": [17.7, 17.9], "PBEsol": [13.6, 13.8], "LDA": [13.5, 13.8]}, "reversed_state's_energy_meV_per_formula_unit": {"r²SCAN+rVV10": -6.6, "r²SCAN": -6.3, "PBEsol": -6.5, "LDA": -7.0}, "r²SCAN+rVV10": {"anions'_mean_travel_against_the_cations_A": 1.102, "effective_charge_of_an_anion_over_that_travel_e": -3.0, "images": {"charge_switched_uC_per_cm2": [0.0, 8.5, 19.5, 35.4, 57.6, 86.4, 113.6, 147.1, 176.9, 200.1, 217.0, 228.9, 237.4], "energy_meV_per_formula_unit": [0.0, 9.0, 32.4, 68.2, 102.4, 116.3, 111.3, 112.0, 99.9, 66.8, 29.4, 2.8, -6.6], "largest_force_left_eV_per_A": 0.05}}, "top": {"r²SCAN+rVV10": {"a_A": 3.355, "c_A": 4.349, "c_over_a": 1.297, "mean_u": 0.4714, "least_and_most_buckling_of_a_column_A": [0.07, 0.15], "volume_per_cation_site_A3": 21.19, "by_element": {"Al": {"coordination": 4.2, "bond_A": 1.938, "bader_charge_e": 2.52}, "Hf": {"coordination": 4.7, "bond_A": 2.076, "bader_charge_e": 2.35}, "Mg": {"coordination": 4.7, "bond_A": 2.088, "bader_charge_e": 1.71}, "N": {"coordination": 4.2, "bond_A": 1.967, "bader_charge_e": -2.39}}}, "gap_eV": {"r²SCAN+rVV10": 2.17, "HSE06": 2.94}}}}, "lowest_free_path_found": {"search": "PET-MAD relaxed 10 paths, towards 1 reversed state. The one that was kept, by its r²SCAN+rVV10 top, began as the route by the layered hexagonal structure, taken by single columns. It has 17 high summits in PET-MAD, of which r²SCAN+rVV10 refined 1.", "barrier_meV_per_formula_unit": {"r²SCAN+rVV10": 66.2, "r²SCAN": 63.4, "PBEsol": 63.1, "LDA": 65.8, "HSE06": 62.6}, "r²SCAN+rVV10": {"barrier_eV_per_cell": 3.18, "barrier_over_the_lowest_uniform_one": 0.57, "columns_at_the_top": {"under a fifth of the way": 9, "on their way": 1, "over four fifths of the way": 14}}, "top": {"r²SCAN+rVV10": {"a_A": 3.219, "c_A": 5.04, "c_over_a": 1.566, "mean_u": 0.5219, "least_and_most_buckling_of_a_column_A": [-0.68, 0.62], "volume_per_cation_site_A3": 22.61, "by_element": {"Al": {"coordination": 3.9, "bond_A": 1.894, "bader_charge_e": 2.5}, "Hf": {"coordination": 4.0, "bond_A": 2.042, "bader_charge_e": 2.33}, "Mg": {"coordination": 3.9, "bond_A": 2.064, "bader_charge_e": 1.7}, "N": {"coordination": 3.8, "bond_A": 1.922, "bader_charge_e": -2.38}}}, "gap_eV": {"r²SCAN+rVV10": 2.89, "HSE06": 3.69}}}, "changes": {"from": "AlN, stress-free", "the barrier to uniform reversal by the layered hexagonal structure, in meV per formula unit": {"r²SCAN+rVV10": -109.8, "r²SCAN": -109.4, "PBEsol": -104.7, "LDA": -108.3, "HSE06": -108.5, "methods_agree_on_the_sign": "yes"}, "the barrier on the lowest free path found, in meV per formula unit": {"r²SCAN+rVV10": -28.8, "r²SCAN": -28.0, "PBEsol": -29.4, "LDA": -30.2, "HSE06": -29.4, "methods_agree_on_the_sign": "yes"}, "the polarisation that reverses by the layered hexagonal structure, in μC/cm²": {"r²SCAN+rVV10": -16.3, "r²SCAN": -15.7, "PBEsol": -16.4, "LDA": -17.3, "methods_agree_on_the_sign": "yes"}}, "r²SCAN+rVV10_structure_at_the_top_by_the_layered_hexagonal_structure": {"cell_A": [[10.064, 0.0, 0.0], [0.0, 11.621, 0.0], [0.0, 0.0, 8.699]], "fractional_positions": {"Al": "0.9972 0.0037 0.9792; 0.1597 0.2475 0.9768; 0.0012 0.1635 0.2319; 0.1625 0.4112 0.2170; 0.9950 0.0002 0.4803; 0.1608 0.2495 0.4838; 0.9980 0.1662 0.7279; 0.1581 0.4119 0.7428; 0.9987 0.5015 0.9710; 0.0005 0.6695 0.2402; 0.1655 0.9261 0.2430; 0.9973 0.4988 0.4893; 0.1599 0.7556 0.4923; 0.9930 0.6650 0.7197; 0.1651 0.9256 0.7165; 0.3289 0.1682 0.2357; 0.5020 0.4085 0.2318; 0.5046 0.2451 0.4911; 0.3328 0.4961 0.9738; 0.5039 0.7534 0.9587; 0.4998 0.9251 0.2218; 0.5062 0.7576 0.5022; 0.5007 0.9220 0.7403; 0.8367 0.2437 0.9706; 0.6690 0.1596 0.2345; 0.6690 0.9946 0.4777; 0.8332 0.2445 0.4890; 0.6722 0.1596 0.7265; 0.8367 0.4129 0.7348; 0.6673 0.5018 0.9593; 0.8365 0.7538 0.9716; 0.8373 0.9217 0.2269; 0.6717 0.5001 0.5011; 0.8352 0.7557 0.4879; 0.6745 0.6707 0.7344; 0.8350 0.9202 0.7334", "Hf": "0.1577 0.7565 0.9610; 0.5012 0.2486 0.9677; 0.3329 0.6690 0.2244; 0.3292 0.4914 0.4881; 0.8350 0.4118 0.2235; 0.6695 0.6702 0.2249", "Mg": "0.3302 0.0019 0.9775; 0.3388 0.0007 0.4792; 0.3268 0.1636 0.7224; 0.5054 0.4152 0.7278; 0.3352 0.6683 0.7287; 0.6718 0.9950 0.9809", "N": "0.0007 0.0030 0.2169; 0.1582 0.2502 0.2128; 0.9969 0.1658 0.4654; 0.1500 0.4131 0.4562; 0.9963 0.0044 0.7118; 0.1497 0.2560 0.7163; 0.9974 0.1663 0.9638; 0.1617 0.4183 0.9726; 0.0069 0.5083 0.2108; 0.1568 0.7571 0.2167; 0.9977 0.6637 0.4709; 0.1520 0.9131 0.4684; 0.9982 0.4992 0.7189; 0.1524 0.7535 0.7139; 0.9865 0.6606 0.9583; 0.1524 0.9243 0.9588; 0.3301 0.0029 0.2212; 0.5064 0.2467 0.2184; 0.3313 0.1868 0.4583; 0.5150 0.4144 0.4620; 0.3337 0.9882 0.7139; 0.5136 0.2424 0.7139; 0.3216 0.1769 0.9722; 0.5014 0.4270 0.9695; 0.3334 0.4883 0.2122; 0.5009 0.7592 0.2075; 0.3334 0.6733 0.4689; 0.5134 0.9096 0.4576; 0.3195 0.4909 0.7200; 0.5145 0.7527 0.7224; 0.3392 0.6625 0.9693; 0.5007 0.9092 0.9704; 0.6713 0.9991 0.2242; 0.8347 0.2391 0.2137; 0.6712 0.1643 0.4661; 0.8333 0.4159 0.4700; 0.6708 0.9975 0.7073; 0.8342 0.2503 0.7154; 0.6800 0.1668 0.9625; 0.8355 0.4138 0.9635; 0.6586 0.4952 0.2061; 0.8456 0.7554 0.2152; 0.6696 0.6646 0.4704; 0.8361 0.9148 0.4632; 0.6822 0.5069 0.7237; 0.8347 0.7528 0.7138; 0.6724 0.6679 0.9640; 0.8469 0.9109 0.9654"}}, "run_times": ["one route's r²SCAN+rVV10 relaxations and elastic bands in our DFT code, with starts and steps from PET-MAD (96 atoms): 797 s on 8 vCPUs (AMD EPYC).", "a search for paths with PET-MAD, and its r²SCAN+rVV10 saddles in our DFT code, 2 runs (96 atoms): 2,007 to 6,118 s each on 16 vCPUs (AMD EPYC).", "r²SCAN+rVV10 single points in our DFT code, with a search for lower electronic states and Bader charges (96 atoms): 443 s on 16 vCPUs (AMD EPYC).", "the phases, bands and saddle relaxed again in r²SCAN, in our DFT code, with steps from PET-MAD (96 atoms): 615 s on 8 vCPUs (AMD EPYC).", "r²SCAN single points in our DFT code, with a search for lower electronic states (96 atoms): 313 s on 16 vCPUs (AMD EPYC).", "the phases, bands and saddle relaxed again in PBEsol, in our DFT code, with steps from PET-MAD (96 atoms): 658 s on 8 vCPUs (AMD EPYC).", "PBEsol single points in our DFT code, with a search for lower electronic states (96 atoms): 59 s on 16 vCPUs (AMD EPYC).", "the phases, bands and saddle relaxed again in LDA, in our DFT code, with steps from PET-MAD (96 atoms): 390 s on 8 vCPUs (AMD EPYC).", "LDA single points in our DFT code, with a search for lower electronic states (96 atoms): 28 s on 16 vCPUs (AMD EPYC).", "HSE06 single points in our DFT code, with a search for lower electronic states (96 atoms): 35 s on one H200.", "r²SCAN+rVV10 single points in our DFT code, with a search for lower electronic states and Berry phases (96 atoms): 284 s on 16 vCPUs (AMD EPYC).", "r²SCAN single points in our DFT code, with a search for lower electronic states and Berry phases (96 atoms): 262 s on 16 vCPUs (Intel Xeon).", "PBEsol single points in our DFT code, with a search for lower electronic states and Berry phases (96 atoms): 70 s on 16 vCPUs (AMD EPYC).", "LDA single points in our DFT code, with a search for lower electronic states and Berry phases (96 atoms): 75 s on 16 vCPUs (AMD EPYC)."]}